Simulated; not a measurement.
{"formula": "Cs2PaI4Br2", "space_group": "C2/m", "property": "relaxed structure and formation energy", "method": {"name": "r²SCAN+rVV10", "program": "dft", "known_error": "On compounds of Pa to Cm in our tests, with or without rVV10, it missed over 50 measured formation enthalpies by 0.07 to 0.08 eV per atom and 147 volumes by 2.2% on average. Its competing phases and elements may have used any of our builds. Put on one zero, their energies agreed within 0.13 meV per atom in nine of ten, but about one magnetic run in fifty ended in another state."}, "notes": ["A learned potential took the relaxation's first steps, and DFT finished it. No distortion of lower symmetry was looked for, except any that an order of spins or orbitals brings, so the crystal may be unstable against one.", "The values with spin–orbit coupling rest on a further run, with no atom moved and the spins started along c. All the others leave it out. With Pa to Cm we haven't tested the coupling's effect on the formation energy against measurement, and it can differ much between functionals and between programs.", "The hull is built from a list of measured and predicted phases of these elements, in the same method. Most of those were relaxed by a learned potential and then loosely by DFT, which in a few left the potential's cell as it was.", "In our tests the cohesive energies of Th to Cm missed by up to 1 eV per atom.", "Our list of phases has no other structure of this formula, so none was compared.", "Few compounds of Pa have been made, so a missing competing phase is likelier than usual.", "A partly filled 5f shell has several states in r²SCAN, and a calculation can end in one that is up to 0.1 eV per atom above the lowest, with another gap and another ranking of the magnetic orders.", "The moments on protactinium are the spins alone, without the orbital moment, which opposes the spin and is usually as large or larger. The real moments on protactinium, and their order, may be quite different, or they may vanish.", "Protactinium has no stable isotope, so this crystal is radioactive.", "Its gap is called direct or indirect in the zone of the magnetic cell, which is twice as large as the crystal's primitive cell and folds its bands. r²SCAN puts the filled 5f levels of protactinium too high and the empty ones too low, so the real gap may be much wider than r²SCAN's, as it was by 1.5 to 2 eV in our tests of three dioxides.", "With spin–orbit coupling a gap in r²SCAN+rVV10 is usually too narrow, so it needn't be nearer the real one than the gap without.", "r²SCAN+rVV10 can choose the wrong magnetic order, or give one to a crystal that really has none."], "caution": "Some of these results are doubtful; see the notes after them.", "values": {"formation_energy_eV_per_atom": -1.654, "energy_above_hull_meV_per_atom": 9, "cohesive_energy_eV_per_atom": 3.56, "band_gap_eV": 1.16, "gap_is_direct": true, "least_direct_gap_eV": 1.16, "density_g_per_cm3": 4.97, "volume_Å3_per_atom": 43.22, "magnetic_order": "antiferromagnetic", "kind_of_order_is_decided_in_this_method": false, "net_moment_μB_per_formula_unit": 0.0, "formation_energy_with_spin_orbit_eV_per_atom": -1.644, "band_gap_with_spin_orbit_eV": 0.95, "dimensions_of_bonding": 3, "is_polar": false, "nearest_neighbours_Å": {"Pa–Br": 2.76, "Pa–I": 3.04, "Cs–Br": 3.72}, "neighbours": {"Cs": "3 Br (1 at 3.72 and 2 at 4.20 Å) and 8 I at 3.98 to 4.10 Å [1 more Br at 4.71 Å]", "Pa": "2 Br at 2.76 Å (180° apart) and 4 I at 3.04 Å [PaBr₂I₄ octahedron]", "I": "1 Pa at 3.04 Å and 4 Cs at 3.98 to 4.10 Å", "Br": "1 Pa at 2.76 Å and 3 Cs (1 at 3.72 and 2 at 4.20 Å)"}, "lowest_mixture_of_other_formulas": [{"formula": "Cs2PaI6", "space_group": "Fm-3m", "share_of_atoms": 0.667, "formation_energy_eV_per_atom": -1.514, "structure_is_from": "OQMD"}, {"formula": "Cs2PaBr6", "space_group": "Fm-3m", "share_of_atoms": 0.333, "formation_energy_eV_per_atom": -1.963, "structure_is_by_analogy": true}], "energy_above_that_mixture_meV_per_atom": 9}, "structure": {"cell": {"a": 13.787, "b": 8.392, "c": 6.752, "beta": 95.22}, "sites": [["Cs", "4i", 0.3396, 0, 0.7258], ["Pa", "2a", 0, 0, 0], ["I", "8j", 0.0985, 0.2575, 0.7729], ["Br", "4i", 0.1578, 0, 0.2832]], "relaxed_in": "r²SCAN+rVV10", "before_relaxation": {"source": "a calculated one from the Alexandria database", "space_group": "C2/m", "cell": {"a": 14.225, "b": 8.618, "c": 7.108, "beta": 96.76}, "sites": [["Cs", "4i", 0.3368, 0, 0.7276], ["Pa", "2a", 0, 0, 0], ["I", "8j", 0.0955, 0.2532, 0.7881], ["Br", "4i", 0.1541, 0, 0.2793]]}}, "notes_on_the_results": {"notes": ["The lowest orders that were compared lie within 1 meV per magnetic atom of each other, so in this method the crystal would order only below about 10 K, if at all, unless other pairs of spins couple more strongly.", "The formation energy is relative to bcc Cs, tetragonal Pa, solid I₂ and solid Br₂.", "The magnetic order is undecided, since the lowest states are too close to rank with confidence.", "The gap depends on the order: in r²SCAN+rVV10 and on the same k-points, another state, with a net moment of 1.0 μB per formula unit, has a gap that is 0.06 eV narrower."]}, "run_times": {"relaxation_and_ground_state": ["The learned potential PET-MAD, first guess at the structure, which DFT may not use (9 atoms): 10 s on 4 vCPUs (Intel Xeon).", "r²SCAN+rVV10 single point, 6 runs (9 atoms): from 11 s (30 k-points, light settings) to 24 s (30 k-points, spin-polarised) on 4 vCPUs (Intel Xeon), summing to 1.9 min.", "r²SCAN+rVV10 single point, 5 runs (18 atoms, spin-polarised, light settings): from 7 s to 16 s (both of those: 18 k-points) on 16 vCPUs, summing to 57 s.", "r²SCAN+rVV10 relaxation, 4 runs (spin-polarised): from 17 s (9 atoms, 128 k-points, 2 steps) to 36 s (18 atoms, 64 k-points, 2 steps) on 16 vCPUs (Intel Xeon), summing to 1.8 min.", "r²SCAN+rVV10 single point with band energies, 4 runs (18 atoms, spin-polarised): from 21 s (12 k-points, bands at 12 k-points) to 92 s (64 k-points, bands at 95 k-points) on 16 vCPUs, summing to 3.2 min.", "r²SCAN+rVV10+SOC single point with band energies, 2 runs (18 atoms, 12 k-points): 53 s (with a search for the band edges over many further k-points) and 61 s (bands at 12 k-points) on 16 vCPUs (Intel Xeon).", "Together these used 2.2 vCPU-hours."]}}